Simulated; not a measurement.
{"formula": "ZnWO4", "space_group": "P2/c", "property": "band gap under pressure", "method": {"name": "r²SCAN, from cells of slightly less and more volume with the shape and atoms relaxed, at 0 K", "program": "dft", "known_error": "In our tests of r²SCAN on nine mostly stiff crystals without moments, the gap's dE/d ln V was on average 1.0 eV from the measured one and its dE/dP 7 meV per GPa, though a soft crystal's error per GPa can be many times that."}, "notes": ["The slopes leave out spin–orbit coupling, which can change them.", "The remaining notes are on the crystal's structure and ground state.", "In a wide-gap oxide of Ti, V, Nb, Ta, Mo or W, the gap in r²SCAN is typically 0 to 15% below the measured edge of absorption, by our tests."], "caution": "Some of these results are doubtful; see the notes after them.", "structure": {"cell": {"a": 4.675, "b": 5.725, "c": 4.912, "beta": 90.57}, "sites": [["Zn", "2e", 0, 0.1797, 0.25], ["W", "2f", 0.5, 0.683, 0.25], ["O", "4g", 0.2438, 0.124, 0.5969], ["O", "4g", 0.2832, 0.394, 0.0635]], "relaxed_in": "r²SCAN", "starting_structure": "a measured one from the Crystallography Open Database"}, "values": {"gap_slope_with_pressure_meV_per_GPa": -5.0, "gap_slope_with_log_volume_eV": 0.79, "least_direct_gap_slope_with_log_volume_eV": 0.43, "hydrostatic_bulk_modulus_GPa": 158}, "measured": ["The measured bulk modulus is 145 ± 6 GPa, by high-pressure x-ray diffraction, on a powder (Ruiz-Fuertes et al., arXiv:0911.5609, 2009).", "Crystals usually soften as they warm, so a modulus that is measured at room temperature tends to lie below the true one at 0 K.", "Measured: bulk modulus 145 GPa (wolframite, powder, high-pressure x-ray diffraction).", "Measured: bulk modulus 145 GPa (wolframite)."], "ground_state": {"method": "r²SCAN", "program": "dft", "energy_above_hull_meV_per_atom": 0, "band_gap_eV": 3.29, "band_gap_with_spin_orbit_eV": 3.28, "magnetic_order": "none"}, "notes_on_the_results": {"notes": ["With 2% less and more volume (steps of 0.02 in ln V), and the shape and atoms relaxed, the pressure changes by +3.37 and −2.95 GPa, which is a bulk modulus of 158 GPa. Each 1% of volume changes a by 0.35%, b by 0.45% and c by 0.21%, and the angles too.", "The r²SCAN gap changes by −17 meV when squeezed and by +14 meV when stretched, so dE/d ln V is 0.79 eV and dE/dP is −5.0 meV per GPa.", "The least direct gap changes by −9 meV when squeezed and by +8 meV when stretched, so its dE/d ln V is 0.43 eV and its dE/dP is −2.7 meV per GPa.", "A slope of under 1 eV in the volume is within the method's error, so even its sign is unsure.", "The remaining notes are on the crystal's structure and ground state.", "Learned potentials relaxed some other structures of this formula and put them higher, and DFT didn't calculate them, so one may still be lower."]}, "run_times": {"this_property": ["r²SCAN relaxation in a fixed cell, 9 runs (12 atoms, 300 k-points): from 12 s (2 steps) to 2.3 min (7 steps) on 16 vCPUs, summing to 7.5 min.", "r²SCAN single point with band energies, 3 runs (12 atoms, 72 k-points): from 7 s (bands at 77 k-points) to 21 s (bands at 98 k-points) on 4 vCPUs (AMD EPYC), summing to 35 s.", "Together these used 2.0 vCPU-hours."]}}